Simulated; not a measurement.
{"formula": "Rb2KYbF6", "space_group": "P2_1/c", "property": "Bader charges", "method": {"name": "r²SCAN, with Bader's analysis of the density", "program": "our DFT code", "known_error": "In our tests on over 100 crystals, our DFT code's and VASP's mean charges of an element differed by 0.01 e in the median, and by about 0.3 e at most, in perchlorates, where our DFT code's match a calculation with all the electrons."}, "notes": ["A Bader charge is not an oxidation state: in a salt it's usually smaller, and in an alloy it also counts how the atoms share the space.", "Our own script averages the atoms' charges, and gives any maximum of the density on a bond between two like atoms of a non-metal or metalloid to those atoms.", "The values leave out spin–orbit coupling.", "The remaining notes are on the crystal's structure and ground state.", "r²SCAN binds trivalent Yb too weakly, by about 0.6 eV for each Yb atom beyond its usual error, and divalent YbCl₂ by 0.4, in our tests against measurement. It also puts Yb's filled 4f levels too high, which narrows the gap of a compound of divalent Yb or closes it.", "Beside the open 4f shell of trivalent Ce, Eu or Yb, the gap in r²SCAN usually opens at the 4f levels, and was 4 to 8 times too narrow in our tests on five oxides.", "With spin–orbit coupling a gap in r²SCAN is usually too narrow, so it needn't be nearer the real one than the gap without.", "r²SCAN can choose the wrong magnetic order, or give one to a crystal that really has none."], "caution": "The crystal's structure or ground state is in some doubt; see the notes after the results.", "values": {"mean_charges_e": {"Rb": 0.91, "K": 0.89, "Yb": 2.3, "F": -0.83}, "mean_basin_volumes_Å3": {"Rb": 27.0, "K": 19.1, "Yb": 12.1, "F": 18.1}}, "structure": {"cell": {"a": 6.456, "b": 6.59, "c": 11.147, "beta": 124.99}, "sites": [["Rb", "4e", 0.2363, 0.0421, 0.7485], ["K", "2a", 0, 0, 0], ["Yb", "2d", 0.5, 0, 0.5], ["F", "4e", 0.1939, 0.1866, 0.4589], ["F", "4e", 0.2649, 0.7386, 0.4491], ["F", "4e", 0.3616, 0.0369, 0.275]], "relaxed_in": "r²SCAN", "starting_structure": "a guess, made by putting other elements into another crystal's structure, and relaxing or resizing it with learned potentials"}, "ground_state": {"method": "r²SCAN", "program": "our DFT code", "energy_above_hull_meV_per_atom": 0, "magnetic_order": "ferromagnetic", "kind_of_order_is_decided_in_this_method": false}, "notes_on_the_results": {"notes": ["The remaining notes are on the crystal's structure and ground state.", "The magnetic order is undecided, since the lowest states are too close to rank with confidence."]}, "run_times": {"this_property": ["Our DFT code, r²SCAN single point with Bader charges (20 atoms, 96 k-points, spin-polarised): 52 s on 16 vCPUs (AMD EPYC)."]}}